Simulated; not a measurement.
{"formula": "Tl2Hg3Se4", "space_group": "C2/c", "property": "relaxed structure and ground state", "method": {"name": "vdW-DF-cx", "program": "VASP 6.6.1", "in_general": "The crystal is relaxed with density functional theory in VASP, a plane-wave PAW code, using vdW-DF-cx, a nonlocal van der Waals functional, with spin. DFT starts from a learned potential's guess (PET-MAD or PET-OMat) where that lies near the starting structure, and from the starting structure too where the guess goes far. A few collinear magnetic orders are tried wherever a moment survives, and the relaxation keeps the starting symmetry unless such an order lowers it. All this is at 0 K, for perfectly ordered crystals, without zero-point energy, spin–orbit coupling or a Hubbard U. VASP gives the energies, forces and stresses, and our own optimiser moves the atoms and the cell, with the stress corrected for the finite cutoff.", "caveats": ["Spin–orbit coupling, which is left out, may narrow or close this gap. In our tests on 202 insulators with thallium, pooled over methods from PBE and r²SCAN to hybrids and G₀W₀, it took 0.15 eV off the gap in the median, and up to 1.0."]}, "structure": {"cell": {"a": 11.924, "b": 7.006, "c": 13.119, "beta": 116.82}, "sites": [["Tl", "8f", 0.1606, 0.0855, 0.0449], ["Hg", "4e", 0, 0.1392, 0.25], ["Hg", "8f", 0.0584, 0.3787, 0.6534], ["Se", "8f", 0.1036, 0.363, 0.4364], ["Se", "8f", 0.1874, 0.1006, 0.7685]], "relaxed_in": "vdW-DF-cx", "starting_structure": "a measured one from the Crystallography Open Database", "before_relaxation": {"space_group": "C2/c", "cell": {"a": 11.977, "b": 6.926, "c": 13.203, "beta": 116.36}, "sites": [["Tl", "8f", 0.1648, 0.0865, 0.0456], ["Hg", "4e", 0, 0.1338, 0.25], ["Hg", "8f", 0.0625, 0.3835, 0.6529], ["Se", "8f", 0.0972, 0.3621, 0.4309], ["Se", "8f", 0.1828, 0.1018, 0.7631]]}}, "values": {"volume_Å3_per_atom": 27.17, "density_g_per_cm3": 9.01, "formation_energy_eV_per_atom": -0.234, "band_gap_eV": 0.86, "least_direct_gap_eV": 0.86, "magnetic_order": "none"}, "measured": ["Measured at an unlisted temperature: a = 11.977 Å, b = 6.926 Å, c = 13.203 Å and β = 116.36° (Johnsen et al., Chemistry of Materials, 2011; COD 4000818). The relaxed volume is 0.3% smaller. In the measured cell, the relaxed fractional coordinates put every atom within 0.08 Å of its measured place."], "notes_on_the_results": {"notes": ["Relaxed Tl₂Hg₃Se₄: space group C2/c, 18 atoms in the primitive cell, 27.17 Å³ per atom, 9.01 g/cm³", "Neighbours: Tl has 4 Se at 3.09 to 3.39 Å, 1 Hg at 3.42 Å and 2 Tl at 3.66 and 3.68 Å [TlSe₄, all to one side, with angles of 65 to 154°; 2 more Se at 3.78 to 3.80 Å]. Hg1 has 4 Se (2 at 2.69 and 2 at 2.72 Å) [HgSe₄ tetrahedron, angles 104 to 118°]. Hg2 has 4 Se (2 at 2.52, 1 at 3.13 and 1 at 3.14 Å, the nearest two 166° apart), 1 Hg at 3.40 Å and 1 Tl at 3.42 Å [HgSe₄, with angles of 77 to 166°]. Se1 has 3 Hg (1 at 2.52, 1 at 2.69 and 1 at 3.13 Å, the nearest two 93° apart) and 2 Tl at 3.13 and 3.39 Å. Se2 has 3 Hg (1 at 2.52, 1 at 2.72 and 1 at 3.14 Å, the nearest two 100° apart) and 2 Tl at 3.09 and 3.18 Å.", "Formation energy: −0.234 eV per atom, from hcp Tl (space group P6_3/mmc), β-Hg (space group I4/mmm; vdW-DF-cx puts this form 13 meV per atom lower than α-Hg) and trigonal Se (space group P3_121).", "Magnetism: no moments survive from a start with parallel spins.", "Band gap (vdW-DF-cx): 0.86 eV, direct, at Γ. The valence bands are as high at a point near k = (0.96, 0.21, −0.42), to within 0.01 eV. Spin–orbit coupling, which is left out, may narrow or close this gap. In our tests on 202 insulators with thallium, pooled over methods from PBE and r²SCAN to hybrids and G₀W₀, it took 0.15 eV off the gap in the median, and up to 1.0. Here k is in the reciprocal axes of the conventional cell."]}, "run_times": {"this_calculation": ["VASP, vdW-DF-cx single point, 2 runs (18 atoms): 2.6 min (15 k-points, spin-polarised, light settings) and 3.5 min (72 k-points) on 32 vCPUs (Intel Xeon).", "The learned potential PET-OMat, finite-difference Hessian to precondition DFT's relaxation, 3 runs (18 atoms): 10 s each on 4 vCPUs (AMD EPYC), summing to 30 s.", "VASP, vdW-DF-cx relaxation, 3 runs (18 atoms): from 4.8 min (24 k-points, 3 steps) to 6.8 min (15 k-points, 6 steps) on 32 vCPUs (Intel Xeon), summing to 18 min.", "VASP, vdW-DF-cx single point with band energies (18 atoms, 50 k-points, bands at 112 k-points): 8.0 min on 32 vCPUs (Intel Xeon).", "Together these used 17 vCPU-hours."]}}